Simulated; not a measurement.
{"formula": "SrInP", "space_group": "Pnma", "property": "relaxed structure and formation energy", "method": {"name": "r²SCAN+rVV10", "program": "dft"}, "notes": ["A learned potential took the relaxation's first steps, and DFT finished it. No distortion of lower symmetry was looked for, except any that an order of spins or orbitals brings, so the crystal may be unstable against one.", "The hull is built from a list of measured and predicted phases of these elements, in the same method. Most of those were relaxed by a learned potential and then loosely by DFT, which in a few left the potential's cell as it was.", "The states at the Fermi level are averaged over about 0.1 eV.", "The formation energy is relative to fcc Sr (ferromagnetic in r²SCAN+rVV10, unlike the real metal; the moments lower that metal by about 8 meV per Sr atom), fcc In and black P (measured enthalpies usually start from red P or else from white P, which lies higher)."], "structure": {"cell": {"a": 7.426, "b": 4.793, "c": 9.206}, "sites": [["Sr", "4c", 0.1308, 0.25, 0.1613], ["In", "4c", 0.4887, 0.25, 0.9203], ["P", "4c", 0.1492, 0.25, 0.8276]], "relaxed_in": "r²SCAN+rVV10", "before_relaxation": {"source": "a guess, made by putting other elements into a known structure and scaling its cell", "space_group": "Pnma", "cell": {"a": 7.553, "b": 4.679, "c": 9.44}, "sites": [["Sr", "4c", 0.136, 0.25, 0.1602], ["In", "4c", 0.4874, 0.25, 0.9206], ["P", "4c", 0.1479, 0.25, 0.8281]]}}, "values": {"formation_energy_eV_per_atom": -0.91, "energy_above_hull_meV_per_atom": 20, "cohesive_energy_eV_per_atom": 3.62, "band_gap_eV": 0.0, "states_at_fermi_level_per_eV_per_atom": 0.08, "unenhanced_sommerfeld_coefficient_mJ_per_K2_per_mol_of_atoms": 0.19, "density_g_per_cm3": 4.73, "volume_Å3_per_atom": 27.31, "magnetic_order": "none", "dimensions_of_bonding": 3, "is_polar": false, "nearest_neighbours_Å": {"In–P": 2.57, "Sr–P": 3.08}, "neighbours": {"Sr": "5 P (1 at 3.08, 2 at 3.17 and 2 at 3.28 Å) [distorted SrP₅ square pyramid]", "In": "2 P at 2.57 and 2.66 Å and 2 In at 2.82 Å", "P": "2 In at 2.57 and 2.66 Å (136° apart) and 5 Sr (1 at 3.08, 2 at 3.17 and 2 at 3.28 Å)"}, "shortest_distances_of_other_pairs_Å": {"Sr–In": 3.46}, "lowest_mixture_of_other_formulas": [{"formula": "Sr3InP3", "space_group": "Pnma", "share_of_atoms": 0.467, "formation_energy_eV_per_atom": -1.168, "structure_is_from": "the Materials Project"}, {"formula": "SrIn2P2", "space_group": "P6_3/mmc", "share_of_atoms": 0.333, "formation_energy_eV_per_atom": -0.781, "structure_is_from": "the Materials Project"}, {"formula": "SrIn2", "space_group": "P6_3/mmc", "share_of_atoms": 0.2, "formation_energy_eV_per_atom": -0.626, "structure_is_from": "the Materials Project"}], "energy_above_that_mixture_meV_per_atom": 20}, "notes_on_the_results": {"notes": ["Through its 5 P, Sr shares edges with 6 Sr, and corners with 8 Sr (Sr–P–Sr 119 to 153°). That count leaves out In.", "Another structure of this formula, one from Alexandria in space group P4/nmm, lies 34 meV per atom above the crystal.", "No moments survive from a start with parallel spins.", "It has no gap, as the valence and conduction bands overlap, by at least 0.23 eV."], "on_the_method": {"known_error": "On compounds with a large volume per atom in our tests, it missed measured formation enthalpies by 0.06 eV per atom and volumes by 1.7% on average. Its competing phases and elements may have used any of our builds. Put on one zero, their energies agreed within 0.13 meV per atom in nine of ten, but about one magnetic run in fifty ended in another state."}}, "run_times": {"relaxation_and_ground_state": ["The learned potential PET-MAD, first guess at the structure, which DFT may not use (12 atoms): 12 s on 4 vCPUs (AMD EPYC).", "r²SCAN+rVV10 single point, 2 runs (12 atoms): 9 s (45 k-points, spin-polarised) and 11 s (108 k-points, light settings) on 4 vCPUs (AMD EPYC).", "r²SCAN+rVV10 single point, 2 runs (12 atoms): 13 s (280 k-points) and 13 s (108 k-points, spin-polarised, light settings) on 16 vCPUs (AMD EPYC).", "r²SCAN+rVV10 relaxation (12 atoms, 120 k-points, 6 steps): 13 s on 16 vCPUs (AMD EPYC).", "r²SCAN+rVV10 single point with band energies, 4 runs (12 atoms, 144 k-points): from 10 s (bands at 37 k-points) to 24 s (bands at 422 k-points) on 16 vCPUs (AMD EPYC), summing to 58 s.", "Together these used 28 vCPU-minutes."]}}